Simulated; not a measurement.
{"formula": "Ca4Th3UN8", "space_group": "R-3m", "property": "band gap", "method": {"name": "HSE06, without phonons or spin–orbit coupling", "program": "dft", "known_error": "In our tests HSE06 and r²SCAN disagreed on which magnets are half-metals, as on Co₂MnSi and Co₂FeSi, and we have no test of one spin's gap against measurement."}, "notes": ["HSE06 exaggerates a metal's splitting of the spins, and can make a half-metal of one that really has no such gap, or no moments.", "The calculation keeps the crystal's symmetry, so it could miss a gap that needs orbitals or charges to order, or atoms to pair.", "The remaining notes are on the crystal's structure and ground state.", "A partly filled 5f shell has several states in r²SCAN, and a calculation can end in one that is up to 0.1 eV per atom above the lowest, with another gap and another ranking of the magnetic orders. In our tests, r²SCAN's volumes for metals with moments on uranium ran from 4% too small to 7% too large. In our tests against measurement, r²SCAN bound U₂N₃ too strongly, by 0.12 to 0.15 eV per atom, though it had UN's formation energy right.", "r²SCAN can give a metal moments that are too large, or that the real one lacks, and can choose the wrong order."], "caution": "Some of these results are doubtful; see the notes after them.", "values": {"band_gap_eV": 0.0, "gap_of_one_spin_eV": 2.25}, "structure": {"cell": {"a": 7.241, "c": 17.26}, "sites": [["Ca", "3a", 0, 0, 0], ["Ca", "9e", 0.5, 0, 0], ["Th", "9d", 0.5, 0, 0.5], ["U", "3b", 0, 0, 0.5], ["N", "6c", 0, 0, 0.242], ["N", "18h", 0.1586, 0.8414, 0.5735]], "relaxed_in": "r²SCAN", "starting_structure": "a calculated one from the Alexandria database"}, "ground_state": {"method": "r²SCAN", "program": "dft", "energy_above_hull_meV_per_atom": 38, "band_gap_eV": 0.0, "band_gap_with_spin_orbit_eV": 0.0, "magnetic_order": "ferromagnetic"}, "notes_on_the_results": {"notes": ["The bands touch, cross or nearly do, so any gap is under 0.05 eV.", "The band edges aren't followed once the gap has closed, so how far the bands overlap or have crossed is unknown.", "It is a half-metal in HSE06: the minority spin has a gap of 2.25 eV, with the Fermi level about 2.1 eV above the gap's lower edge.", "HSE06's state is the lower of two that were found with the d or f orbitals filled differently, by 2 meV per atom.", "In r²SCAN it isn't a half-metal.", "The remaining notes are on the crystal's structure and ground state.", "The ground state's moments on uranium are the spins alone, without the orbital moments that spin–orbit coupling brings. The real moments on uranium, and their order, may be quite different, and in many such metals they vanish.", "The ground state's Fermi level lies about 0.4 eV above a gap of about 0.5 eV, with 1 electron between them for every 16 atoms. DFT can miss strong correlation in the 5f bands of uranium, so the real states at the Fermi level may be quite different."]}, "run_times": {"this_property": ["HSE06 single point with band energies, 2 runs (16 atoms, 4×4×4 k-mesh, bands at 4 k-points, spin-polarised): 4.8 to 27 min each on 16 vCPUs (Intel Xeon).", "PBEsol+U single point, 3 runs (16 atoms, 2×2×2 k-mesh, spin-polarised): 10 to 15 s each on 4 vCPUs (Intel Xeon), summing to 38 s.", "PBEsol+U search for the lowest filling of the orbitals (16 atoms, 2×2×2 k-mesh, spin-polarised, light settings): 7.9 min on 4 vCPUs (Intel Xeon).", "Together these used 9.1 vCPU-hours."]}}